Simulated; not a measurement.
{"formula": "Ca2OBrF", "space_group": "C2/m", "property": "spin–orbit splittings at the band edges", "method": {"name": "r²SCAN with spin–orbit coupling", "program": "dft", "known_error": "In our tests on 11 semiconductors with no atom heavier than tellurium, r²SCAN's split-off energies were typically 5% under the measured ones (in Carrier and Wei, arXiv:cond-mat/0403409), while its gaps are usually too narrow, and its spin splittings have had only one test against measurement (Sakano et al., arXiv:1205.3005)."}, "notes": ["The bands, and so the gap, were made self-consistent with spin–orbit coupling, with no atom moved.", "The crystal has an inversion, which with time reversal keeps every level twofold, so no band's spins are split.", "Coordinates of k are in the reciprocal axes of the conventional cell.", "The remaining notes are on the crystal's structure and ground state.", "The gap in r²SCAN is typically 20 to 30% too narrow, by our tests."], "values": {"r²SCAN_gap_without_the_coupling_eV": 4.34, "r²SCAN_gap_with_the_coupling_eV": 4.34, "valence_top_at": "near k = (1.04, 0.37, −0.12)", "conduction_bottom_at": "Γ", "valence_spin_splitting_meV": 0, "valence_spin_splitting_coefficient_α_eV_Å": 0, "conduction_spin_splitting_meV": 0, "conduction_spin_splitting_coefficient_α_eV_Å": 0}, "structure": {"cell": {"a": 13.013, "b": 3.936, "c": 9.512, "beta": 126.49}, "sites": [["Ca", "4i", 0.0585, 0, 0.3001], ["Ca", "4i", 0.3221, 0, 0.9426], ["O", "4i", 0.137, 0, 0.9175], ["Br", "4i", 0.3283, 0, 0.3953], ["F", "4i", 0.4357, 0, 0.8172]], "relaxed_in": "r²SCAN", "starting_structure": "a calculated one from the Alexandria database"}, "ground_state": {"method": "r²SCAN", "program": "dft", "energy_above_hull_meV_per_atom": 60, "magnetic_order": "none"}, "notes_on_the_results": {"notes": ["Without the coupling, neither edge is a threefold level that lies clear of the other bands, so no split-off energy is given."]}, "run_times": {"this_property": ["r²SCAN+SOC single point with band energies (10 atoms, 48 k-points, with a search for the band edges over many further k-points): 12 s on 16 vCPUs (Intel Xeon)."]}}